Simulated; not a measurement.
{"formula": "KAlTe2", "space_group": "I4/mcm", "property": "electric field gradients and quadrupole couplings", "method": {"name": "r²SCAN+rVV10", "program": "dft", "known_error": "In our tests on 74 crystals, 83 quadrupole couplings of various elements lay typically 10% from the measured ones, and within 25% four times in five, though small ones can be far off."}, "notes": ["The gradients are for atoms at rest. Vzz is the tensor's principal value of largest size. A coupling is the size of eQVzz/h, for the isotope's tabulated quadrupole moment Q (Stone, IAEA, INDC(NDS)-0833, 2021).", "Spin–orbit coupling is left out, which can move the gradients at and beside Te. In our tests it moved some heavy elements' by next to nothing, and Bi's in Bi₂Se₃ by over half.", "The remaining notes are on the crystal's structure and ground state.", "The gap in r²SCAN+rVV10 is typically 20 to 30% too narrow, by our tests.", "With spin–orbit coupling a gap in r²SCAN+rVV10 is usually too narrow, so it needn't be nearer the real one than the gap without."], "values": {"sites": {"K": {"Vzz_1e21_V_per_m2": 1.98, "asymmetry": 0.0, "isotope": "39K", "quadrupole_coupling_size_MHz": 2.89, "highest_NQR_line_MHz": 1.44}, "Al": {"Vzz_1e21_V_per_m2": -0.51, "asymmetry": 0.0, "Vzz_axis": "along c", "isotope": "27Al", "quadrupole_coupling_size_MHz": 1.8, "highest_NQR_line_MHz": 0.541}, "Te": {"Vzz_1e21_V_per_m2": -26.3, "asymmetry": 0.65}}}, "structure": {"cell": {"a": 8.559, "c": 6.927}, "sites": [["K", "4a", 0, 0, 0.25], ["Al", "4b", 0, 0.5, 0.25], ["Te", "8h", 0.1654, 0.6654, 0]], "relaxed_in": "r²SCAN+rVV10", "starting_structure": "a calculated one from the Materials Project"}, "ground_state": {"method": "r²SCAN+rVV10", "program": "dft", "energy_above_hull_meV_per_atom": 0, "magnetic_order": "none"}, "notes_on_the_results": {"notes": ["By Löwdin's projections, Al's p orbital along the axis of Vzz holds 0.58 electrons, and the two across it 0.62 each on average. These counts move charge from anions to cations, so they compare only between sites with like neighbours, and to about 0.03 electron. In our tests an imbalance of under 0.2 electron followed the gradient poorly."]}, "run_times": {"this_property": ["r²SCAN+rVV10 single point with electric field gradients (8 atoms, 192 k-points): 12 s on 4 vCPUs (AMD EPYC).", "r²SCAN+rVV10 single point (8 atoms, 192 k-points): 15 s on 4 vCPUs (AMD EPYC).", "Together these used 1.8 vCPU-minutes."]}}